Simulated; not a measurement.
{"material": "amorphous Ge₃₉Te₄₀Se₂₁", "family": "selector and phase-change alloys", "design": {"base": "Ge", "second": "Te", "second_percent": 40, "third": "Se", "third_percent": 21, "fourth": null, "fourth_percent": 0}, "nominal_atomic_percent": {"Ge": 39.0, "Se": 21.0, "Te": 40.0}, "method": "One cell of this glass, which learned potentials quenched from the melt and DFT then relaxed. One cell's values scatter about the glass's. The melts were cooled under a load, which was chosen to bring six trial glasses near their measured densities. So fast a quench leaves more disorder than a real glass has, and the composition may really crystallise or unmix. VASP then calculated the cells in r²SCAN+rVV10 at one k-point, without spin. A cell counts as relaxed if no force is over 0.15 eV/Å. A learned potential proposes how the ions follow a strain or a field, and directions in which it slides are pinned. That can leave one cell's modulus a fifth too high. The moduli are Voigt's averages, an upper bound. Neighbours are counted within 0.4 Å of the sum of their covalent radii but not across four-membered rings, and their means are over the atoms. The mean bond length averages each kind of bond's median. The formation energy is from the elements' crystals and molecules, whose runs had their own cutoff and k-meshes, with no correction. The electrons' responses are plain r²SCAN's. The spectrum is of independent electrons on a finer mesh, with the empty bands raised by HSE06's shift. Tauc's line is fitted where α is 100,000 to 400,000 per cm. The index is at 1550 nm, from that spectrum alone. The index leaves out the defects' absorption, below the Tauc gap or under 0.25 eV in r²SCAN. A nearly gapless cell's index can be a fifth from the others'.", "check_against_measurements": {"summary": "Against measurements on chalcogenide films and glasses, this method's mean error, and its root-mean-square error in a change, were: density 3% low and 4% (32 cases, and 1 with no value); Young's modulus 14% low and 20% (32 cases); index 7% high and 11% (18 cases); dielectric constant κ 4% high and 24% (8 cases, and 2 with no value); Tauc gap 22% low and 29% (27 cases). Over amorphous materials of all sorts, they were 1% high and 2% for 50 bond lengths, and 1% high and 13% for 53 coordination numbers. Between like materials the Tauc gap did no better than predicting no change. There were too few cases to judge dielectric constant κ. No formation energy or thermal conductivity was compared.", "properties": {"density": {"bar": "met", "least_change_taken_as_resolved": "10%"}, "Young's modulus": {"bar": "missed, with an error in a change of 20%, against a bar of 13% and 44% for predicting no change", "least_change_taken_as_resolved": "22%"}, "refractive index": {"bar": "missed, with an error in a change of 11%, against a bar of 3.5% and 22% for predicting no change", "least_change_taken_as_resolved": "13%"}, "mean bond length": {"bar": "missed, with an error in a change of 2.7% among films, against a bar of 2% and 22% for predicting no change", "least_change_taken_as_resolved": "4%"}, "mean coordination number": {"bar": "missed, with an error in a change of 13% (15% among films), against a bar of 10% and 69% for predicting no change", "least_change_taken_as_resolved": "17%"}}, "failed": {"Tauc gap, between like materials": "an error in a change of 29%, against a bar of 9% and 24% for predicting no change"}}, "atoms_in_the_cell": {"Ge": 39, "Se": 21, "Te": 40}, "density_g_per_cm3": 5.16, "youngs_modulus_gpa": 26.038, "mean_coordination": 2.8, "mean_bond_length_angstrom": 2.607, "formation_energy_ev_per_atom": -0.027, "bulk_modulus_gpa": 18.897, "shear_modulus_gpa": 10.248, "failures": [], "structure_from_the_learned_potential": {"cubic_cell_side_angstrom": 14.504, "positions_angstrom": {"Ge": [[13.67, 1.744, 0.832], [10.615, 2.293, 2.009], [5.253, 12.613, 9.335], [2.208, 3.973, 0.678], [9.624, 7.113, 1.549], [7.446, 10.539, 7.559], [8.26, 0.886, 0.856], [12.949, 0.747, 4.942], [1.679, 12.252, 10.316], [14.306, 13.644, 11.152], [5.823, 2.062, 2.663], [2.43, 4.713, 11.513], [10.774, 9.505, 13.622], [7.251, 12.436, 13.361], [4.631, 6.732, 13.387], [8.777, 1.235, 5.096], [4.634, 13.151, 1.598], [6.859, 1.139, 11.285], [7.713, 4.958, 4.156], [0.25, 6.093, 8.717], [1.057, 8.535, 5.428], [5.43, 5.154, 9.823], [11.674, 4.029, 10.378], [3.12, 9.323, 8.275], [13.412, 2.736, 11.711], [12.099, 10.098, 6.256], [4.277, 1.27, 10.875], [5.336, 6.096, 1.732], [10.484, 12.763, 7.029], [11.179, 7.7, 8.541], [4.222, 10.015, 1.115], [12.785, 4.996, 4.232], [7.757, 6.784, 7.199], [12.815, 9.437, 2.173], [2.135, 1.457, 3.679], [7.281, 8.608, 13.573], [0.4, 2.952, 7.087], [8.082, 11.72, 4.337], [14.169, 10.564, 12.927]], "Se": [[6.074, 11.287, 2.043], [6.974, 6.511, 12.595], [6.877, 12.498, 6.37], [1.34, 10.094, 11.292], [9.254, 5.448, 5.856], [10.872, 7.147, 14.037], [10.683, 11.834, 4.861], [0.809, 14.051, 4.806], [8.92, 6.964, 9.222], [12.205, 9.858, 11.78], [6.055, 6.575, 4.067], [10.577, 2.658, 4.457], [14.229, 2.893, 4.665], [5.554, 5.952, 7.492], [7.767, 8.616, 1.421], [9.352, 13.489, 14.215], [14.057, 12.904, 13.414], [8.415, 14.107, 3.413], [0.595, 1.352, 10.708], [8.785, 10.025, 12.4], [12.384, 1.327, 13.326]], "Te": [[5.768, 9.818, 9.412], [3.263, 7.069, 10.955], [2.434, 11.88, 1.067], [2.37, 11.898, 7.862], [2.173, 0.882, 6.608], [0.159, 4.719, 12.826], [7.51, 8.88, 5.633], [3.769, 13.13, 11.631], [9.35, 4.272, 11.551], [11.162, 11.156, 1.104], [4.16, 3.802, 13.285], [13.053, 12.669, 7.608], [9.326, 0.53, 7.573], [11.955, 13.308, 10.139], [9.107, 1.706, 12.647], [7.235, 2.752, 9.212], [12.691, 4.104, 1.405], [4.968, 9.734, 13.125], [12.562, 5.673, 7.129], [12.476, 0.007, 2.349], [8.646, 4.645, 1.713], [11.286, 7.734, 3.518], [3.094, 3.622, 9.211], [9.785, 10.843, 8.681], [6.605, 2.786, 5.207], [3.562, 9.123, 5.612], [7.664, 13.233, 10.664], [3.872, 3.975, 2.875], [0.088, 8.649, 7.866], [2.086, 5.116, 6.717], [11.44, 3.207, 7.908], [5.238, 0.928, 8.272], [14.141, 10.515, 4.26], [0.22, 8.925, 0.409], [0.778, 6.234, 4.149], [12.332, 6.568, 10.713], [4.504, 14.486, 3.821], [1.702, 1.298, 0.647], [3.286, 7.849, 2.143], [5.627, 0.245, 14.276]]}}, "structure_relaxed_by_dft": {"cubic_cell_side_angstrom": 14.562, "positions_angstrom": {"Ge": [[13.778, 1.755, 0.837], [10.654, 2.249, 2.048], [5.157, 12.629, 9.523], [2.244, 4.028, 0.665], [9.649, 7.154, 1.379], [7.562, 10.63, 7.741], [8.194, 0.857, 1.159], [12.903, 0.79, 4.972], [1.51, 12.422, 10.063], [14.068, 13.749, 10.854], [5.84, 2.049, 2.737], [2.514, 4.786, 11.562], [10.817, 9.521, 13.471], [7.303, 12.452, 13.704], [4.607, 6.834, 13.519], [8.89, 1.167, 5.45], [4.581, 13.104, 1.872], [6.818, 1.167, 11.467], [7.769, 5.054, 4.098], [0.286, 6.053, 8.686], [1.047, 8.519, 5.355], [5.69, 5.086, 9.754], [11.67, 4.009, 10.395], [3.151, 9.311, 8.28], [13.37, 2.718, 11.754], [12.225, 10.197, 5.948], [4.251, 1.343, 10.899], [5.306, 6.082, 1.725], [10.901, 12.617, 7.459], [11.186, 7.687, 8.466], [4.117, 10.019, 1.175], [12.813, 4.938, 4.172], [7.793, 6.871, 7.137], [12.971, 9.403, 1.887], [2.15, 1.439, 3.785], [7.307, 8.691, 13.621], [0.372, 3.046, 7.084], [8.21, 11.927, 4.541], [14.24, 10.634, 12.712]], "Se": [[5.862, 11.148, 2.398], [6.98, 6.588, 12.68], [7.26, 12.752, 6.716], [1.256, 10.22, 10.969], [9.36, 5.676, 5.724], [10.837, 7.15, 13.877], [10.741, 12.247, 5.077], [0.803, 14.122, 4.841], [8.909, 6.948, 9.199], [12.256, 9.868, 11.616], [6.133, 6.707, 3.968], [10.64, 2.642, 4.465], [14.286, 2.89, 4.633], [5.679, 5.823, 7.399], [7.896, 8.773, 1.393], [9.37, 13.706, 14.37], [14.072, 12.97, 13.18], [8.298, 14.284, 3.525], [0.324, 1.4, 10.461], [8.792, 10.058, 12.341], [12.455, 1.305, 13.44]], "Te": [[5.786, 9.808, 9.483], [2.942, 7.288, 11.382], [2.347, 11.936, 1.213], [2.535, 11.895, 7.728], [2.09, 0.878, 6.666], [0.187, 4.661, 12.79], [7.435, 9.063, 5.712], [3.499, 13.31, 11.652], [9.268, 4.309, 11.427], [11.316, 11.167, 0.877], [4.269, 3.898, 13.36], [13.427, 12.167, 7.477], [10.23, 0.299, 8.657], [11.429, 13.632, 10.827], [9.009, 1.903, 12.855], [7.298, 2.695, 9.281], [12.75, 4.098, 1.408], [4.988, 9.874, 13.257], [12.671, 5.643, 7.058], [12.592, 14.542, 2.346], [8.696, 4.683, 1.643], [11.401, 7.726, 3.256], [3.237, 3.731, 9.221], [9.905, 10.659, 8.89], [6.717, 2.897, 5.187], [3.561, 9.13, 5.552], [7.504, 13.188, 11.021], [3.87, 3.986, 2.898], [0.062, 8.62, 7.779], [2.199, 5.164, 6.682], [11.591, 3.171, 7.888], [5.299, 0.845, 8.369], [14.223, 10.503, 3.982], [0.346, 8.948, 0.075], [0.827, 6.169, 4.153], [12.385, 6.545, 10.662], [4.54, 14.553, 4.023], [1.756, 1.345, 0.622], [3.123, 7.805, 2.047], [5.606, 0.05, 14.555]]}}, "run_times": ["melt and quench on a learned NEP in LAMMPS, and an anneal on PET-MAD-S 1.6, 6 runs (100 atoms): 1,158 to 1,199 s each on 4 vCPUs (AMD EPYC).", "r²SCAN+rVV10 relaxation in VASP, 6 runs (100 atoms): 537 to 1,486 s each on 16 vCPUs (AMD EPYC, Intel Xeon).", "r²SCAN response to a field in VASP, 3 runs (100 atoms): 1,181 to 4,042 s each on 16 vCPUs (AMD EPYC, Intel Xeon).", "r²SCAN+rVV10 force constants in VASP, 3 runs (100 atoms): 435 to 777 s each on 16 vCPUs (AMD EPYC, Intel Xeon).", "r²SCAN+rVV10 elastic constants in VASP, 6 runs (100 atoms): 809 to 1,899 s each on 16 vCPUs (AMD EPYC, Intel Xeon).", "HSE06 levels in VASP, 4 runs (100 atoms): 190 to 321 s each on 16 vCPUs (AMD EPYC).", "r²SCAN optical spectrum in VASP, 4 runs (100 atoms): 359 to 919 s each on 16 vCPUs (AMD EPYC, Intel Xeon).", "r²SCAN response to a field in VASP, with no result: 150 s on 16 vCPUs (AMD EPYC)."]}